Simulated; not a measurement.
{"property": "capture of carriers at a defect's level", "host": "crystalline InGaZnO₄, with Ga and Zn ordered in rows", "formula": "InGaZnO4", "space_group": "P2/m", "defect": "Sn on a site of Ga next to an interstitial F", "symbol": "Sn_Ga–F_i", "level": "(+1/0)", "series": ["Capture at the levels of Sn_Ga–F_i in crystalline InGaZnO₄, with Ga and Zn ordered in rows", "Capture at the (+1/0) level of Sn_Ga in crystalline InGaZnO₄, with Ga and Zn ordered in rows, alone and with a neighbouring defect", "Capture at the (+1/0) level of F_i in crystalline InGaZnO₄, with Ga and Zn ordered in rows, alone and with a neighbouring defect"], "method": "Every value is calculated by DFT, and not measured, in our plane-wave PAW DFT code. Each is under its method's name: the screened hybrid HSE06; DD-r²SCAN, which is r²SCAN with a share of 1/ε∞ = 0.247 of unscreened exact exchange; the middle-range hybrid HISS; or plain r²SCAN, whose gap is too narrow. The cell has 168 sites, on r²SCAN's lattice, with one mean-value k-point and smooth cutoffs centred on 510 eV (HSE06 and HISS) and 570 eV (DD-r²SCAN and r²SCAN). Each charge's start came from a search of many sites, shapes and spins in r²SCAN and HSE06, on an earlier build. HSE06 relaxed those starts. To find two states that a downhill path joins, one charge's structure is then given the other charge and relaxed. Each method relaxed both states at those spins, and followed each along the line through the minima, with closed shells kept unpolarised. Lower electronic states were searched for at both minima's structures, and not at the other points. The points take a looser SCF tolerance than the default, which moved a test's energy by under 0.2 meV. Where the carrier leaves its orbital on the defect, the difference of the two curves is extended as a straight line. Levels have Kumagai and Oba's correction (Phys. Rev. B 89, 195205), and count from that method's own band edges. The ions beyond the cell are added, as a second vibration that a point charge displaces, to the relaxation energies, Huang–Rhys factors, light, barriers and cross-sections. Cross-sections follow Alkauskas, Yan and Van de Walle (Phys. Rev. B 90, 075202), on each method's anharmonic curves. All take HSE06's electron–phonon coupling with the bands within 26 meV of the edge, uncorrected for the cell's charge, and a point charge's Sommerfeld factor at HSE06's harmonic mean mass. That analysis is by our own code. There is no spin–orbit coupling, dispersion term, vibrational entropy or narrowing of the gap by vibrations.", "lab_check": {"result": "This kind missed most of the marks that were set before it was compared with measurements. Only its levels passed. The figures are HSE06's, mostly for Si, Ge and GaN, and no gate oxide or silicon nitride was checked.", "levels": "Passed in HSE06 and DD-r²SCAN, and missed in the other two. 55 of 57 were found, and missed by 0.13 eV on average (10% of the gap), and by up to 0.67. DD-r²SCAN's missed by 0.13, HISS's by 0.18 and r²SCAN's by 0.28. Differences within a host missed by 0.14 eV, which is 90% of their mean size, though those over 0.2 eV had the right sign in 93% of pairs. The only three in oxides (Ga₂O₃ and ZnO) were all about 0.4 eV too shallow (34 to 71% of their depth). HSE06's gaps of GaN and AlN are 8% too narrow, and the other hybrids' 5 to 16% too wide. Oxides' gaps may be further off.", "relaxation_energies": "Missed. 20 were too large by 0.17 eV on average (53% of the measured mean), as an offset and not a factor, and the other hybrids' were larger still. In GaN about 0.07 eV of that comes from how the measured ones are defined. Changes within a host were good to 28%, and those over 0.1 eV had the right sign in 96% of pairs. Ten phonon energies were 37% too low, largely as they leave out the ions beyond the cell.", "light": "Missed. All 16 energies were too low, by 0.45 eV on average (17%; DD-r²SCAN's missed by 12% and HISS's by 11%) and by up to 1.3 in ZnO, though changes over 0.2 eV within a host all had the right sign. Ten widths in GaN were within 11% on average, but their order was unreliable.", "cross_sections": "Missed badly. 30 of 44 got a value. The 16 that release under three times their relaxation energy were off by a median factor of 10, and by up to 10⁵. The other 14 were off by a median factor of about 6,000, and by up to 10¹⁰ or more, nearly all too low, as were all 7 at attractive centres.", "barriers": "Missed. The cross-sections' own had a value for only 11, which missed by 0.02 eV on average, or as much as their size. Of the 16 classical barriers on the curves, 8 were under 0.1 eV, and the rest were 0.12 to 2.3 eV. So a high barrier or a small cross-section here doesn't show that the real capture is slow."}, "known_error": "A random sample, of 69 levels of 25 defects, was repeated in HSE06 in a cell about twice as large, at one k-point. In gaps over 2 eV the levels moved by 0.3% of the gap on average, the relaxation energies by 1.5% of their mean and the barriers by 5% of theirs. In narrower gaps those were 1.3%, 7% and 27%, the last mostly in a few cases. Cross-sections typically moved under twofold, but at worst by over 10⁵ (in Ge). By the later, fuller set of those repeats, about one in nine distances between the minima, and one in seven Huang–Rhys factors, moved by 10% or more. Searching 26 crossings in all coordinates changed their barriers by about 20% of their mean, and lowered 5 by over 0.1 eV. In a small cell, VASP's HSE06 repeated 172 sums of the two relaxation energies to 0.3% of their mean in the wider gaps, and to 0.5% in the narrower. In one more it ended in another electronic state, and was 55% higher. A barrier that rests on an extended curve is rough. Searching 61 defects again, with three times the random moves, found a lower state at 7 of their 183 stable charges (4%).", "definitions": "Q is the mass-weighted distance along the straight line from the higher charge's minimum (x = 0) to the lower's (x = 1). A charge's relaxation energy is its energy at the other's structure above its own minimum. Its phonon energy is from the cell's curvature along Q about that minimum, and its Huang–Rhys factor counts the phonons in its relaxation. A barrier on the curves is the least classical energy at which the two states meet, with the carrier at its band's edge. Tunnelling or a crossing off the line can make a real activation energy far lower, and a repulsive centre's field adds to it. Marcus's is (released − λ)²/4λ, for the mean relaxation energy λ, where the two are within twofold. A capture is inverted if it releases more than the final charge's relaxation energy. Light's energies are vertical ones, between the level and that band's edge. They're given where they lie in the gap and both charges keep the carrier on the defect, and don't show that it glows. A width is at half height, for a Gaussian. It takes one vibration along the line for all those in the cell, and so is narrower than they would give wherever soft and stiff ones both take part. A cross-section is for direct capture by many phonons alone, into one final structure, and is the coefficient over √(3kT/m), with the density-of-states mass. It leaves out capture through excited or hydrogen-like states, other vibrations, Auger capture and light, so a real one can be far larger. The carrier is taken to be in its band, though many oxides trap holes by themselves. A host's atom between the sites, with an empty site beside it, has sometimes just swung aside by about 1 Å, with its bonds whole. A small v is a vacancy.", "notes_with_values_in_HSE06_unless_they_name_another_method": ["Some of these results are doubtful; see the notes after them."], "band_gap_eV": {"HSE06": 3.02, "DD-r²SCAN": 4.08, "HISS": 4.04, "r²SCAN": 1.79}, "level_above_valence_band_eV": {"HSE06": 0.62, "DD-r²SCAN": 1.24, "HISS": 1.12, "r²SCAN": -0.16}, "distance_between_the_minima_u½Å": {"HSE06": 5.1, "DD-r²SCAN": 5.07, "HISS": 5.17, "r²SCAN": 4.67}, "longest_move_of_an_atom_Å": {"HSE06": 0.61, "DD-r²SCAN": 0.61, "HISS": 0.61, "r²SCAN": 0.54}, "part_of_each_relaxation_energy_from_ions_beyond_the_cell_eV": 0.26, "states": [{"charge": 1, "net_spin_μB": 1, "structure_in_HSE06": "One F lies between the sites, with 2 Zn at 1.95 Å, 1 Sn at 2.07 Å and 3 O at 2.29 to 2.36 Å. One Sn lies on a 5-fold site of Ga, with 5 O at 2.00 to 2.11 Å and 1 F at 2.07 Å. Those two atoms are 2.07 Å apart.", "relaxation_is_a_rough_one_from_an_extended_curve_in": "HSE06, DD-r²SCAN, HISS and r²SCAN", "relaxation_energy_eV": {"HSE06": 1.31, "DD-r²SCAN": 1.39, "HISS": 1.5, "r²SCAN": 0.93}, "phonon_energy_meV": {"HSE06": 20, "DD-r²SCAN": 21, "HISS": 22, "r²SCAN": 17}, "Huang_Rhys_factor": {"HSE06": 57.0, "DD-r²SCAN": 57.0, "HISS": 60.0, "r²SCAN": 44.0}}, {"charge": 0, "net_spin_μB": 0, "structure_in_HSE06": "One F lies between the sites, with 1 Sn at 2.02 Å, 2 Zn at 2.03 Å and 6 O at 2.38 to 2.45 Å. One Sn lies on a 5-fold site of Ga, with 5 O at 2.00 to 2.13 Å and 1 F at 2.02 Å. Those two atoms are 2.02 Å apart.", "relaxation_energy_eV": {"HSE06": 1.87, "DD-r²SCAN": 1.95, "HISS": 2.06, "r²SCAN": 1.5}, "phonon_energy_meV": {"HSE06": 27, "DD-r²SCAN": 27, "HISS": 27, "r²SCAN": 25}, "Huang_Rhys_factor": {"HSE06": 64.0, "DD-r²SCAN": 66.0, "HISS": 69.0, "r²SCAN": 53.0}}], "electron_capture": {"reaction": "Sn_Ga–F_i(+1) + e⁻ → Sn_Ga–F_i(0)", "centre": "attractive", "energy_released_eV": {"HSE06": 2.4, "DD-r²SCAN": 2.85, "HISS": 2.93, "r²SCAN": 1.96}, "barrier_on_the_curves_eV": {"HSE06": 0.04, "r²SCAN": 0.03}, "Marcus's_barrier_eV": {"HSE06": 0.1, "DD-r²SCAN": 0.21, "HISS": 0.19, "r²SCAN": 0.11}, "emitted_light_eV": {"HSE06": 0.53, "DD-r²SCAN": 0.9, "HISS": 0.87, "r²SCAN": 0.46}, "its_width_at_0_K_eV": {"DD-r²SCAN": 0.55, "HISS": 0.57}, "doubts_on_the_cross_section": "In HSE06 and r²SCAN the curves cross close to the minimum at which the coupling was taken, where a coupling that is linear in the move vanishes, so the cross-section may be off tenfold or more, mostly by being too small. An attractive centre often captures much faster through its hydrogen-like states.", "direct_multiphonon_cross_section_at_300_K_cm²": {"HSE06": 5e-16, "DD-r²SCAN": 1.1e-16, "HISS": 1.3e-16, "r²SCAN": 6.8e-16}, "its_range_among_the_hybrids_in_decades": 0.7, "in_HSE06": {"coupling_eV_per_u½Å": 0.021, "coupling_taken_at": "Sn_Ga–F_i(+1)", "Sommerfeld_factor_at_300_K": 6.9, "coefficient_at_300_K_cm³_per_s": 1.2e-08, "cross_section_cm²": {"150 K": 4.9e-16, "450 K": 4.5e-16}, "its_activation_energy_near_300_K_eV": 0.0}}, "hole_capture": {"reaction": "Sn_Ga–F_i(0) + h⁺ → Sn_Ga–F_i(+1)", "centre": "neutral", "energy_released_eV": {"HSE06": 0.62, "DD-r²SCAN": 1.24, "HISS": 1.12, "r²SCAN": -0.16}, "barrier_rests_on_an_extended_curve_in": "HSE06, DD-r²SCAN, HISS and r²SCAN", "barrier_on_the_curves_eV": {"DD-r²SCAN": 0.01, "HISS": 0.04}, "Marcus's_barrier_eV": {"HSE06": 0.15, "DD-r²SCAN": 0.03, "HISS": 0.06, "r²SCAN": 0.39}, "absorbed_light_that_frees_the_carrier_eV": {"HSE06": 2.49, "DD-r²SCAN": 3.18, "HISS": 3.17, "r²SCAN": 1.34}, "doubts_on_the_cross_section": "The coupling along the line is very weak, as it is where symmetry forbids it, so other vibrations, or a band just past the edge, may carry the capture.", "direct_multiphonon_cross_section_at_300_K_cm²": {"HSE06": 9.5e-19, "DD-r²SCAN": 7.2e-17, "HISS": 2.5e-17, "r²SCAN": 3.2e-23}, "its_range_among_the_hybrids_in_decades": 1.9, "in_HSE06": {"coupling_eV_per_u½Å": 0.001, "coupling_taken_at": "Sn_Ga–F_i(+1)", "Sommerfeld_factor_at_300_K": 1.0, "coefficient_at_300_K_cm³_per_s": 7.7e-12, "cross_section_cm²": {"150 K": 1.2e-19, "450 K": 2.3e-18}, "its_activation_energy_near_300_K_eV": 0.07}}, "agreement_between_methods": {"the_level_lies": {"in the gap's lower half": "HSE06, DD-r²SCAN and HISS", "outside the gap": "r²SCAN"}, "the_lower_barrier_on_the_curves_is": {"the electron's": "HSE06 and r²SCAN", "the hole's": "DD-r²SCAN and HISS"}, "the_electron's_capture_is": {"inverted": "HSE06, DD-r²SCAN, HISS and r²SCAN"}, "the_hole's_capture_is": {"not inverted": "HSE06, DD-r²SCAN, HISS and r²SCAN"}, "range_of_λ_among_the_hybrids_as_percent_of_its_mean": 11}, "atoms_in_HSE06": {"orbital_that_takes_the_carrier": "By Löwdin's projections at x = 0.5 and one k-point, which can make like atoms differ, it has 42% on O6 (mostly p) and 41% on O10 (mostly p), and 6% on the half of the atoms that is furthest from the defect.", "bonds_and_near_distances_that_change_most_Å_from_+1_to_0": ["Zn1–O6 2.483 → 2.061", "Zn2–O6 2.424 → 2.057", "O6–O10 2.22 → 2.55", "Ga1–O10 2.519 → 2.246", "Zn3–O3 2.322 → 2.224", "In1–O2 2.257 → 2.162", "O9–Ga1 1.848 → 1.938"], "columns": "atom | place at x = 0, in Å from the defect's middle | move to x = 1, in Å | moments at x = 0 and 1, in μB | Bader charges likewise", "nearest_atoms": ["F1 | 0.90 0.52 -0.07 | -0.19 -0.10 -0.57 | 0.02 0.00 | -0.78 -0.80", "Sn1 | -0.90 -0.52 0.07 | -0.04 -0.02 -0.02 | 0.00 0.00 | 2.60 2.59", "Zn1 | 2.39 -0.74 0.00 | 0.00 0.21 -0.01 | 0.01 0.00 | 1.40 1.40", "Zn2 | 0.58 2.44 0.00 | 0.15 -0.10 -0.02 | 0.01 0.00 | 1.40 1.40", "O1 | -2.61 -1.51 0.34 | -0.03 -0.01 0.01 | 0.00 0.00 | -1.32 -1.32", "O2 | -0.97 -0.56 -1.94 | -0.12 -0.06 -0.03 | 0.00 0.00 | -1.32 -1.32", "O3 | 0.64 -1.80 0.29 | 0.02 0.05 0.07 | 0.00 0.00 | -1.33 -1.33", "O4 | -1.23 1.47 0.30 | 0.04 -0.01 0.06 | 0.00 0.00 | -1.33 -1.33", "O5 | -0.99 -0.57 2.18 | -0.02 -0.01 0.00 | 0.00 0.00 | -1.33 -1.34", "O6 | 2.76 1.63 0.65 | -0.23 -0.16 -0.19 | 0.51 0.00 | -1.02 -1.34", "O7 | 2.34 -0.59 -2.00 | 0.05 -0.04 -0.05 | 0.00 0.00 | -1.30 -1.29", "O8 | 0.66 2.33 -2.00 | -0.01 0.06 -0.05 | 0.00 0.00 | -1.30 -1.29", "Zn3 | 0.73 -1.60 2.60 | 0.01 0.02 -0.02 | 0.00 0.00 | 1.36 1.36", "In1 | -2.66 -1.54 -3.07 | -0.02 -0.01 -0.03 | 0.00 0.00 | 1.98 1.98", "Ga1 | 4.20 2.44 -0.10 | -0.13 -0.08 0.18 | 0.00 0.00 | 1.97 1.98", "O9 | 4.02 2.33 -1.94 | -0.01 -0.01 0.08 | 0.00 0.00 | -1.34 -1.34", "O10 | 3.96 2.29 2.40 | 0.08 0.05 -0.08 | 0.41 0.00 | -1.09 -1.34", "O11 | 4.07 4.23 4.59 | 0.00 0.03 0.03 | 0.01 0.00 | -1.30 -1.31", "O12 | 5.71 1.39 4.60 | 0.02 0.00 0.03 | 0.01 0.00 | -1.30 -1.31"]}, "curves_in_HSE06": {"columns": "x | Q in u½Å | the cell's energy in eV above its own minimum, of Sn_Ga–F_i(+1) | of Sn_Ga–F_i(0). Brackets mark a point that the curve leaves out, as one charge's electrons are changing their state there or before it, and a dash one that wasn't obtained.", "points": ["-1.22 | -6.23 | 2.618 | –", "-0.94 | -4.78 | 1.427 | (5.142)", "-0.65 | -3.33 | 0.635 | (3.971)", "-0.35 | -1.80 | 0.169 | 2.785", "0.00 | 0.00 | 0.000 | 1.609", "0.17 | 0.85 | 0.032 | 1.159", "0.33 | 1.70 | 0.122 | 0.775", "0.50 | 2.55 | 0.264 | 0.458", "0.67 | 3.40 | 0.451 | 0.215", "0.83 | 4.25 | (0.666) | 0.057", "1.00 | 5.10 | (0.747) | 0.000", "1.27 | 6.45 | (0.910) | 0.170", "1.49 | 7.60 | (1.356) | 0.632", "1.71 | 8.70 | (2.135) | 1.433", "1.92 | 9.78 | (3.314) | 2.637"]}, "host_crystal": {"primitive_cell_Å": ["6.6346 0.0248 0.0275", "-1.6479 2.8543 0.0000", "1.6985 0.9806 8.6074"], "supercell_matrix": [[-2, -3, 1], [0, 3, -1], [-1, -3, -1]], "nearest_image_Å": 13.2, "means_over_directions_in_r²SCAN": {"optical_permittivity": 4.05, "static_permittivity": 11.9, "mean_longitudinal_optical_phonon_meV": 70}, "masses_of_one_band_and_valley_in_HSE06": {"electron": {"density_of_states": 0.25, "harmonic_mean": 0.25}, "hole": {"density_of_states": 2.1, "harmonic_mean": 1.7}}}, "notes_on_the_results": {"notes_with_values_in_HSE06_unless_they_name_another_method": ["In HSE06, DD-r²SCAN and HISS an atom moves by over 0.6 Å, so one straight vibration describes the change only roughly.", "In r²SCAN the level lies outside the gap, so one of the two charges would give up its carrier to a band."]}, "run_times": ["HSE06 relaxation and search for lower electronic states in our DFT code, 3 runs (169 atoms): 27 to 33 s each on one H100.", "HSE06 in our DFT code: both charges' relaxations, the points of both curves, and the searches for lower electronic states (169 atoms): 327 s on one H100.", "HSE06 relaxation of the perfect supercell, and band edges in the primitive cell, in our DFT code (168 atoms): 20 s on one H200.", "HSE06 electron–phonon couplings with the band edges in our DFT code (169 atoms): 132 s on one H100.", "DD-r²SCAN in our DFT code: both charges' relaxations, the points of both curves, and the searches for lower electronic states (169 atoms): 386 s on one H100.", "DD-r²SCAN relaxation of the perfect supercell, and band edges in the primitive cell, in our DFT code (168 atoms): 20 s on one H200.", "HISS in our DFT code: both charges' relaxations, the points of both curves, and the searches for lower electronic states (169 atoms): 462 s on one H100.", "HISS relaxation of the perfect supercell, and band edges in the primitive cell, in our DFT code (168 atoms): 41 s on one H200.", "r²SCAN in our DFT code: both charges' relaxations, the points of both curves, and the searches for lower electronic states (169 atoms): 1,431 s on 32 vCPUs (AMD EPYC 9755).", "r²SCAN relaxation of the perfect supercell, and band edges in the primitive cell, in our DFT code (168 atoms): 36 s on 32 vCPUs (AMD EPYC)."]}